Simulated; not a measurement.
{"formula": "Hf6Rh5Zn", "space_group": "Immm", "property": "orbital make-up of the electronic states", "method": {"name": "r²SCAN, with Löwdin's projections of the states", "program": "our DFT code", "known_error": "In our tests on 61 crystals, our DFT code and VASP agreed within 0.05 eV on a centre and 1 point on a share nine times in ten, but another choice of orbitals often changes a share by 10 to 60% of itself, and typically moves a centre by 0.1 eV, or by 0.3 for an early metal's d and 0.7 for a metal's p."}, "notes": ["Our DFT code projects the states on free atoms' orbitals, made orthogonal by Löwdin's method, and our own script averages over energy, so counts and shares are approximate.", "A shell's centre is the mean energy of the middle 80% of its filled states, over all its element's atoms, and its marks are the means around their 10% and 90% points. Its count includes its share of the bonds, so a formally empty shell has one too.", "In our tests against measurement (in arXiv:1505.05245 and arXiv:2007.11150), r²SCAN put the d states of Zn and Cd 1.6 to 3.2 eV too high.", "Energies are from the Fermi level, and states are counted down to −12 eV, or −17 for Hf 5d and Zn 3d. A shell may have gaps between its marks, so its centre is a mean and needn't be a level. Weight in a distant band can pull a mark far out, and the centre too.", "Densities of states are of both spins, and are converged to about 5%, except beside narrow peaks and in dips. Those at the Fermi level are averaged over about 0.1 eV, so beside a steep edge they take in its tail.", "The rest of the states lies in shells that aren't named, such as most elements' outer s, or in no orbital, as between the atoms. Most metals' empty p shells aren't projected on, so their neighbours' counts and shares take in part of that weight.", "These states are calculated without spin–orbit coupling, which would split Hf 5d."], "values": {"filled_shells": {"Hf 5d": {"electrons_per_atom": 2.9, "centre_eV": -2.98, "lower_mark_eV": -5.1, "upper_mark_eV": -0.5}, "Rh 4d": {"electrons_per_atom": 8.3, "centre_eV": -3.32, "lower_mark_eV": -4.7, "upper_mark_eV": -1.6}, "Zn 3d": {"electrons_per_atom": 9.9, "centre_eV": -7.68, "lower_mark_eV": -7.7, "upper_mark_eV": -7.6}}, "states_at_the_fermi_level_per_eV_per_atom": 0.74, "mean_states_per_eV_per_atom_in_ranges_from_the_fermi_level": {"−1.5 to 0 eV": 0.53, "−0.3 to 0 eV": 0.87, "0 to 0.3 eV": 0.72, "0 to 1.5 eV": 0.98}, "shares_at_the_fermi_level_percent": {"Hf 5d": 50, "Rh 4d": 33, "the rest": 16}, "states_at_the_fermi_level_per_eV_per_atom_of_its_element": {"Hf 5d": 0.75, "Rh 4d": 0.59, "Zn 3d": 0.018}}, "structure": {"cell": {"a": 4.596, "b": 6.516, "c": 13.94}, "sites": [["Hf", "4g", 0, 0.2444, 0], ["Hf", "8l", 0, 0.2526, 0.3326], ["Rh", "2b", 0, 0.5, 0.5], ["Rh", "4i", 0, 0, 0.1752], ["Rh", "4j", 0.5, 0, 0.3443], ["Zn", "2c", 0.5, 0.5, 0]], "relaxed_in": "r²SCAN", "starting_structure": "a calculated one from the Alexandria database"}, "ground_state": {"method": "r²SCAN", "program": "our DFT code", "energy_above_hull_meV_per_atom": 75, "magnetic_order": "none"}, "notes_on_the_results": {"notes": ["Within 1.5 eV of the Fermi level the density of states, per eV and atom and averaged over about 0.1 eV, is highest (1.33) at +1.40 eV. Within 1.5 eV of the Fermi level it is lowest (0.35) at −1.45 eV."]}, "run_times": {"this_property": ["Our DFT code, r²SCAN single point with density of states (12 atoms, 8×8×8 k-mesh, 15×15×15 k-mesh for the density of states): 2.4 min on 16 vCPUs (Intel Xeon)."]}}